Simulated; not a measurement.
{"formula": "PdAu8In2", "space_group": "C2/m", "property": "plasma frequency and Fermi velocity", "method": {"name": "r²SCAN", "program": "The DFT code and BoltzTraP2 26.3.1", "known_error": "In our tests on 28 metals, its plasma frequencies missed the measured ones by 13% in the median and were mostly too high, most of all in the magnets Fe and FeSn, at 1.7 and 2.6 times the measured."}, "notes": ["BoltzTraP2 interpolated the bands from 6959 irreducible k-points. The sums over the Fermi surface are at 300 K, without spin–orbit coupling. The plasma frequency is Drude's, unscreened. All electrons are taken to have one mean free path λ, which isn't calculated. Correlations that make electrons heavier are left out."], "values": {"plasma_frequency_eV": 6.96, "rms_fermi_velocity_1e5_m_per_s": 10.5, "resistivity_times_mean_free_path_1e-16_ohm_m2": 11.1, "lowest_plasma_frequency_eV": 6.33, "highest_plasma_frequency_eV": 7.57, "resistivity_times_mean_free_path_along_best_axis_1e-16_ohm_m2": 9.54, "resistivity_times_mean_free_path_along_worst_axis_1e-16_ohm_m2": 13.4}, "structure": {"cell": {"a": 15.021, "b": 4.171, "c": 6.64, "beta": 107.86}, "sites": [["Pd", "2a", 0, 0, 0], ["Au", "4i", 0.0911, 0, 0.4491], ["Au", "4i", 0.173, 0, 0.91], ["Au", "4i", 0.3601, 0, 0.8074], ["Au", "4i", 0.4603, 0, 0.2645], ["In", "4i", 0.2799, 0, 0.3426]], "relaxed_in": "r²SCAN", "starting_structure": "a calculated one from the Alexandria database"}, "ground_state": {"method": "r²SCAN", "program": "dft", "energy_above_hull_meV_per_atom": 53, "magnetic_order": "none"}, "notes_on_the_results": {"notes": ["The plasma frequency is 7.57 eV along b, 6.92 at 16° from a and 6.33 at 16° from the normal to the ab plane, with a root mean square of 6.96. On their own k-mesh, these sums have 0.30 states per eV and atom at the Fermi level.", "The resistivity times λ is 9.54 × 10⁻¹⁶ Ω m² along b, 11.1 along [10−1] and 13.4 at 21° from the normal to the ab plane, with a harmonic mean of 11.1."]}, "run_times": {"this_property": ["r²SCAN single point with band energies, 17 runs (11 atoms, 240 k-points): from 17 s (bands at 338 k-points) to 37 s (bands at 994 k-points) on 16 vCPUs (AMD EPYC), summing to 8.0 min.", "BoltzTraP2, band interpolation and Boltzmann transport, 4 runs (11 atoms, 6 bands): from 13 s (121 irreducible k-points) to 39 s (2,471 irreducible k-points) on 4 vCPUs (Intel Xeon), summing to 87 s.", "BoltzTraP2, band interpolation and Boltzmann transport (11 atoms, 6 bands, 6,959 irreducible k-points): 4.7 min on 32 vCPUs (AMD EPYC).", "Together these used 4.7 vCPU-hours."]}}